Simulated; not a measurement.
{"formula": "LaAgF4", "space_group": "P4/mmm", "property": "effective masses", "method": {"name": "r²SCAN without spin–orbit coupling or phonons, as the bare bands' conductivity masses, averaged over each edge's carriers at 300 K", "program": "The DFT code and BoltzTraP2 26.3.1", "known_error": "We have no test on bands as narrow as its holes', whose masses depend strongly on the functional, and whose real carriers often hop as small polarons, while in our tests the electrons' masses of 12 semiconductors were 8% off HSE06's."}, "notes": ["A carrier's mass is the harmonic mean over directions.", "The distance to the next band is the least at one k-point, among the states within 0.1 eV of the edge.", "The remaining notes are on the crystal's structure and ground state.", "r²SCAN puts Cu's and Ag's filled d levels too high, so such a compound's gap is typically 1 to 2 eV too narrow, and can close."], "caution": "Some of these results are doubtful; see the notes after them.", "values": {"electron_mass_mₑ": 0.58, "electron_masses_by_direction_mₑ": {"in the ab plane": 0.58, "along c": 0.59}, "electron_density_of_states_mass_mₑ": 0.57, "effective_density_of_conduction_states_at_300_K_per_cm3": 1.1e+19, "conduction_bottom_at": "Γ", "distance_to_the_next_conduction_band_eV": 1.54, "hole_mass_mₑ": 11, "hole_masses_by_direction_mₑ": {"in the ab plane": 8.7, "along c": 20}, "hole_density_of_states_mass_mₑ": 27, "effective_density_of_valence_states_at_300_K_per_cm3": 3.5e+21, "valence_top_at": "X", "distance_to_the_next_valence_band_eV": 0.0}, "structure": {"cell": {"a": 4.069, "c": 5.776}, "sites": [["Ag", "1a", 0, 0, 0], ["La", "1d", 0.5, 0.5, 0.5], ["F", "4i", 0, 0.5, 0.2694]], "relaxed_in": "r²SCAN", "starting_structure": "a calculated one, made by putting other elements into a structure from the Materials Project or the Crystallography Open Database and relaxing it with the learned potential PET-OMat"}, "ground_state": {"method": "r²SCAN", "program": "dft", "energy_above_hull_meV_per_atom": 58, "magnetic_order": "none"}, "notes_on_the_results": {"notes": ["The valence band comes within 0.02 eV of its top at Γ too.", "With spin–orbit coupling the valence top is at Z, so the holes' masses may differ from these."]}, "run_times": {"this_property": ["r²SCAN single point with band energies, 5 runs (6 atoms, 96 k-points): from 7 s (bands at 60 k-points) to 12 s (bands at 320 k-points) on 4 vCPUs (AMD EPYC), summing to 43 s.", "BoltzTraP2, band interpolation and Boltzmann transport (6 atoms, 4 bands, 327 irreducible k-points): 7 s on 4 vCPUs (AMD EPYC).", "Together these used 3.3 vCPU-minutes."]}}